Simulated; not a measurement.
{"formula": "Ca3Au3Ge", "space_group": "C2/m", "property": "relaxed structure and formation energy", "method": {"name": "r²SCAN", "program": "dft", "known_error": "On alloys and other crystals with few anions or none in our tests, it missed measured formation enthalpies by 0.05 eV per atom and volumes by 1.5% on average. Its competing phases and elements may have used any of our builds. Put on one zero, their energies agreed within 0.13 meV per atom in nine of ten, but about one magnetic run in fifty ended in another state."}, "notes": ["A learned potential took the relaxation's first steps, and DFT finished it. No distortion of lower symmetry was looked for, except any that an order of spins or orbitals brings, so the crystal may be unstable against one.", "The values with spin–orbit coupling rest on a further run, with no atom moved. All the others leave it out.", "The hull is built from a list of measured and predicted phases of these elements, in the same method. Most of those were relaxed by a learned potential and then loosely by DFT, which in a few left the potential's cell as it was.", "In our tests the cohesive energies of 22 transition metals missed by 0.4 eV per atom on average, and a compound carries its elements' errors in proportion.", "The states at the Fermi level are averaged over about 0.1 eV.", "A label such as Ca1 counts that element's sites, in the structure's order.", "The formation energy is relative to fcc Ca, fcc Au and diamond Ge.", "Our list of phases has no other structure of this formula, so none was compared."], "values": {"formation_energy_eV_per_atom": -0.766, "energy_above_hull_meV_per_atom": 59, "cohesive_energy_eV_per_atom": 3.68, "band_gap_eV": 0.0, "states_at_fermi_level_per_eV_per_atom": 0.42, "unenhanced_sommerfeld_coefficient_mJ_per_K2_per_mol_of_atoms": 1.0, "density_g_per_cm3": 7.79, "volume_Å3_per_atom": 23.87, "magnetic_order": "none", "formation_energy_with_spin_orbit_eV_per_atom": -0.776, "band_gap_with_spin_orbit_eV": 0.0, "states_at_fermi_level_with_spin_orbit_per_eV_per_atom": 0.44, "dimensions_of_bonding": 3, "is_polar": false, "nearest_neighbours_Å": {"Au–Ge": 2.55, "Au–Au": 2.82, "Ca–Au": 3.03}, "neighbours": {"Ca1": "7 Au at 3.11 to 3.40 Å, 4 Ge (2 at 3.11, 1 at 3.19 and 1 at 3.46 Å) and 4 Ca (1 at 3.60, 1 at 3.86 and 2 at 3.87 Å)", "Ca2": "7 Au at 3.03 to 3.23 Å and 6 Ca at 3.79 to 3.91 Å", "Ca3": "6 Au at 3.07 to 3.20 Å, 2 Ge at 3.22 Å and 6 Ca at 3.79 to 3.88 Å", "Au1": "3 Ge (2 at 2.55 and 1 at 2.87 Å, the nearest two 114° apart), 1 Au at 2.90 Å and 6 Ca at 3.11 to 3.40 Å", "Au2": "2 Au at 2.82 Å and 7 Ca (1 at 3.03, 4 at 3.17 and 2 at 3.23 Å)", "Au3": "1 Ge at 2.69 Å, 1 Au at 2.82 Å and 7 Ca at 3.07 to 3.20 Å", "Ge": "4 Au (2 at 2.55, 1 at 2.69 and 1 at 2.87 Å) and 6 Ca at 3.11 to 3.46 Å"}, "shortest_distances_of_other_pairs_Å": {"Ge–Ge": 3.9}, "lowest_mixture_of_other_formulas": [{"formula": "CaAu", "space_group": "P2_1/m", "share_of_atoms": 0.571, "formation_energy_eV_per_atom": -0.853, "structure_is_by_analogy": true}, {"formula": "CaAuGe", "space_group": "Pnma", "share_of_atoms": 0.429, "formation_energy_eV_per_atom": -0.788, "structure_is_from": "the Materials Project"}], "energy_above_that_mixture_meV_per_atom": 59}, "structure": {"cell": {"a": 10.884, "b": 4.29, "c": 15.147, "beta": 109.08}, "sites": [["Ca", "4i", 0.0305, 0, 0.3901], ["Ca", "4i", 0.1056, 0, 0.9209], ["Ca", "4i", 0.2472, 0, 0.2333], ["Au", "4i", 0.3601, 0, 0.456], ["Au", "4i", 0.3848, 0, 0.9227], ["Au", "4i", 0.4704, 0, 0.7662], ["Ge", "4i", 0.2623, 0, 0.6102]], "relaxed_in": "r²SCAN", "before_relaxation": {"source": "a calculated one from the Alexandria database", "space_group": "C2/m", "cell": {"a": 10.99, "b": 4.359, "c": 15.175, "beta": 109.15}, "sites": [["Ca", "4i", 0.0306, 0, 0.3898], ["Ca", "4i", 0.1052, 0, 0.9213], ["Ca", "4i", 0.2459, 0, 0.2324], ["Au", "4i", 0.3601, 0, 0.4554], ["Au", "4i", 0.3831, 0, 0.9227], ["Au", "4i", 0.4729, 0, 0.7658], ["Ge", "4i", 0.2623, 0, 0.61]]}}, "notes_on_the_results": {"notes": ["No lower state came from starting with parallel spins."]}, "run_times": {"relaxation_and_ground_state": ["The learned potential PET-MAD, first guess at the structure, which DFT may not use (14 atoms): 11 s on 4 vCPUs (Intel Xeon).", "r²SCAN single point, 2 runs (14 atoms): 41 s (120 k-points, light settings) and 59 s (36 k-points, spin-polarised) on 4 vCPUs (Intel Xeon).", "r²SCAN single point, 3 runs (14 atoms): from 9 s (120 k-points, spin-polarised, light settings) to 28 s (288 k-points) on 16 vCPUs, summing to 48 s.", "r²SCAN relaxation (14 atoms, 120 k-points, 5 steps): 10 s on 16 vCPUs (AMD EPYC).", "r²SCAN single point with band energies (14 atoms, 144 k-points, bands at 225 k-points): 22 s on 16 vCPUs (AMD EPYC).", "r²SCAN single point with density of states (14 atoms, 98 k-points, 784-point k-mesh for the density of states): 19 s on 16 vCPUs (Intel Xeon).", "r²SCAN+SOC single point with density of states (14 atoms, 98 k-points, 784-point k-mesh for the density of states): 65 s on 16 vCPUs (AMD EPYC).", "Together these used 51 vCPU-minutes."]}}